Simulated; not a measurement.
{"formula": "CaZr(AsO4)2", "space_group": "C2/m", "property": "orbital make-up of the electronic states", "method": {"name": "r²SCAN, with Löwdin's projections of the states", "program": "our DFT code", "known_error": "In our tests on 61 crystals, our DFT code and VASP agreed within 0.05 eV on a centre and 1 point on a share nine times in ten, but another choice of orbitals often changes a share by 10 to 60% of itself, and typically moves a centre by 0.1 eV, or by 0.3 for an early metal's d and 0.7 for a metal's p."}, "notes": ["Our DFT code projects the states on free atoms' orbitals, made orthogonal by Löwdin's method, and our own script averages over energy, so counts and shares are approximate.", "A shell's centre is the mean energy of the middle 80% of its filled states, over all its element's atoms, and its marks are the means around their 10% and 90% points. Its count includes its share of the bonds, so a formally empty shell has one too.", "What a shell has below the lowest energy that is counted, as in the 2s bands of N, O and F, is left out, so its count can be short.", "Energies are from the valence-band top, and states are counted down to −12 eV, or −17 for As 4s. A shell may have gaps between its marks, so its centre is a mean and needn't be a level. Weight in a distant band can pull a mark far out, and the centre too.", "The shares of the highest filled and the lowest empty state are means over any states that are degenerate with them. Those within 0.3 eV can differ, since a flatter band nearby can outweigh that state.", "The rest of the states lies in shells that aren't named, such as most elements' outer s, or in no orbital, as between the atoms. Most metals' empty p shells aren't projected on, so their neighbours' counts and shares take in part of that weight.", "The empty d shell of Ca is projected on for the shares, and not for the counts.", "The d shell of Ca is wide enough to take in part of the neighbours' states, so its weight in the filled states can be too high.", "The remaining notes are on the crystal's structure and ground state.", "The gap in r²SCAN is typically 20 to 30% too narrow, by our tests."], "values": {"filled_shells": {"Zr 4d": {"electrons_per_atom": 1.7, "centre_eV": -3.83, "lower_mark_eV": -7.0, "upper_mark_eV": -1.7}, "As 4s": {"electrons_per_atom": 0.5, "centre_eV": -8.47, "lower_mark_eV": -8.7, "upper_mark_eV": -7.5}, "As 4p": {"electrons_per_atom": 1.2, "centre_eV": -4.81, "lower_mark_eV": -5.7, "upper_mark_eV": -2.7}, "O 2p": {"electrons_per_atom": 5.0, "centre_eV": -2.53, "lower_mark_eV": -5.8, "upper_mark_eV": -0.8}}, "shares_within_0.3_eV_of_the_valence_band_top_percent": {"O 2p": 96, "As 4p": 1, "the rest": 2}, "shares_within_0.3_eV_of_the_conduction_band_bottom_percent": {"Zr 4d": 64, "As 4s": 16, "O 2p": 10, "Ca 3d": 2, "As 4p": 1, "the rest": 7}, "shares_of_the_highest_filled_state_percent": {"O 2p": 97, "As 4p": 1, "the rest": 2}, "shares_of_the_lowest_empty_state_percent": {"Zr 4d": 62, "As 4s": 17, "O 2p": 8, "Ca 3d": 4, "As 4p": 2, "the rest": 7}}, "structure": {"cell": {"a": 8.396, "b": 5.614, "c": 7.21, "beta": 89.86}, "sites": [["Ca", "2a", 0, 0, 0], ["Zr", "2c", 0, 0, 0.5], ["As", "4i", 0.3593, 0, 0.2604], ["O", "4i", 0.2388, 0, 0.4473], ["O", "4i", 0.2716, 0, 0.0571], ["O", "8j", 0.0247, 0.2507, 0.7185]], "relaxed_in": "r²SCAN", "starting_structure": "a calculated one from the Alexandria database"}, "ground_state": {"method": "r²SCAN", "program": "our DFT code", "energy_above_hull_meV_per_atom": 36, "magnetic_order": "none"}, "run_times": {"this_property": ["Our DFT code, r²SCAN single point with density of states, 2 runs (12 atoms, 144 k-points, 1,152-point k-mesh for the density of states): 18 to 21 s each on 16 vCPUs (AMD EPYC).", "Of these, the runs added for the analysis of the shells (methods run: r²SCAN) used 5.6 vCPU-minutes.", "Of these, the runs added for the analysis of the band edges (methods run: r²SCAN) used 4.8 vCPU-minutes.", "A calculation may also rest on runs that weren't added for it."]}}